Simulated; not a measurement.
{"formula": "Fe4NiRh5", "space_group": "P4/mmm", "property": "orbital make-up of the electronic states", "method": {"name": "r²SCAN, with Löwdin's projections of the states", "program": "our DFT code", "known_error": "In our tests on 61 crystals, our DFT code and VASP agreed within 0.05 eV on a centre and 1 point on a share nine times in ten, but another choice of orbitals often changes a share by 10 to 60% of itself, and typically moves a centre by 0.1 eV, or by 0.3 for an early metal's d and 0.7 for a metal's p."}, "notes": ["Our DFT code projects the states on free atoms' orbitals, made orthogonal by Löwdin's method, and our own script averages over energy, so counts and shares are approximate.", "A shell's centre is the mean energy of the middle 80% of its filled states, over all its element's atoms, and its marks are the means around their 10% and 90% points. Its count includes its share of the bonds, so a formally empty shell has one too.", "Energies are from the Fermi level, and states are counted down to −12 eV. A shell may have gaps between its marks, so its centre is a mean and needn't be a level. Weight in a distant band can pull a mark far out, and the centre too.", "Densities of states are of both spins, and are converged to about 5%, except beside narrow peaks and in dips. Those at the Fermi level are averaged over about 0.1 eV, so beside a steep edge they take in its tail.", "The rest of the states lies in shells that aren't named, such as most elements' outer s, or in no orbital, as between the atoms. Most metals' empty p shells aren't projected on, so their neighbours' counts and shares take in part of that weight.", "The remaining notes are on the crystal's structure and ground state.", "r²SCAN puts the magnetic metals Cr, Fe and Co too low in energy beside many of their compounds, so one that has been made can seem unstable, most of all where that element is among its competing phases.", "r²SCAN can give a metal moments that are too large, or that the real one lacks, and can choose the wrong order."], "caution": "The crystal's structure or ground state is in some doubt; see the notes after the results.", "values": {"filled_shells": {"Fe 3d": {"electrons_per_atom": 6.4, "centre_eV": -3.94, "lower_mark_eV": -5.8, "upper_mark_eV": -1.6}, "Ni 3d": {"electrons_per_atom": 8.7, "centre_eV": -2.31, "lower_mark_eV": -4.3, "upper_mark_eV": -0.5}, "Rh 4d": {"electrons_per_atom": 8.4, "centre_eV": -3.13, "lower_mark_eV": -5.4, "upper_mark_eV": -1.2}}, "states_at_the_fermi_level_per_eV_per_atom": 0.49, "mean_states_per_eV_per_atom_in_ranges_from_the_fermi_level": {"−1.5 to 0 eV": 0.82, "−0.3 to 0 eV": 0.45, "0 to 0.3 eV": 0.67, "0 to 1.5 eV": 1.08}, "shares_at_the_fermi_level_percent": {"Fe 3d": 44, "Rh 4d": 25, "Ni 3d": 19, "the rest": 12}, "states_at_the_fermi_level_per_eV_per_atom_of_its_element": {"Fe 3d": 0.55, "Ni 3d": 0.92, "Rh 4d": 0.24}}, "structure": {"cell": {"a": 2.999, "c": 14.734}, "sites": [["Fe", "2g", 0, 0, 0.1926], ["Fe", "2g", 0, 0, 0.3976], ["Ni", "1a", 0, 0, 0], ["Rh", "1d", 0.5, 0.5, 0.5], ["Rh", "2h", 0.5, 0.5, 0.0994], ["Rh", "2h", 0.5, 0.5, 0.2981]], "relaxed_in": "r²SCAN", "starting_structure": "a calculated one from the Alexandria database"}, "ground_state": {"method": "r²SCAN", "program": "our DFT code", "energy_above_hull_meV_per_atom": 11, "magnetic_order": "ferromagnetic"}, "notes_on_the_results": {"notes": ["Within 1.5 eV of the Fermi level the density of states, per eV and atom and averaged over about 0.1 eV, is highest (1.36) at −1.45 eV. Within 1.5 eV of the Fermi level it is lowest (0.46) at −0.10 eV.", "The remaining notes are on the crystal's structure and ground state.", "The ground state leaves out spin–orbit coupling, which is strong on Rh, and can change or remove the moments, and with them the order and any gap."]}, "run_times": {"this_property": ["Our DFT code, r²SCAN single point with density of states (10 atoms, 432 k-points, 2,420-point k-mesh for the density of states, spin-polarised): 42 s on 16 vCPUs (AMD EPYC)."]}}